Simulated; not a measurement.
{"formula": "AlN", "space_group": "F-43m", "property": "the optical frequencies, with the atoms that move in each", "method": {"name": "lattice dynamics at Γ, starting from the crystal as relaxed in PBEsol", "program": "our DFT code", "run_in": "PBEsol", "as_run": ["Our DFT code calculated the vibrations at Γ by perturbation theory in PBEsol, for the relaxed crystal."], "in_general": "The harmonic frequencies at the zone centre of the primitive cell are calculated in the ground state's own method and magnetic order, for a metal or an insulator. They leave out the longitudinal shift, anharmonicity and the rest of the zone, so they can't show that a crystal is stable. Against 15 or more crystals' measurements, r²SCAN's and HSE06's highest frequency was typically 2 or 3% off, more if soft. Our DFT code gives the force constants, or VASP the forces on displaced atoms, from which our own scripts take them. The scripts impose the crystal's symmetry and the acoustic sum rule, and find the modes."}, "notes": ["Our DFT code calculated the vibrations at Γ by perturbation theory in PBEsol, for the relaxed crystal."], "values": {"lowest_optical_vibration_at_Γ_in_cm⁻¹": 649, "highest_vibration_at_Γ_without_the_longitudinal_shift_in_cm⁻¹": 649}, "structure": {"cell": {"a": 4.378}, "sites": [["Al", "4a", 0, 0, 0], ["N", "4c", 0.25, 0.25, 0.25]], "relaxed_in": "PBEsol", "starting_structure": "a calculated one from the Materials Cloud three-dimensional crystals database, as copied in the data set Massive Atomic Diversity"}, "notes_on_the_results": {"notes": ["Optical vibrations at Γ in cm⁻¹: 649 (×3). Its kinetic energy is 66% N and 34% Al. In a polar crystal these are the transverse frequencies.", "Each element's frequency in cm⁻¹, if one of its atoms moved in every primitive cell, all in step, with the other atoms held, as a root mean square over sites and directions: Al 379 and N 526. That leaves out the forces between an atom and its own copies, the nearest 3.1 Å away, so an atom that moved alone could be far faster. The root mean square of all the frequencies at Γ, with the three acoustic ones as zero, is 459 cm⁻¹."]}, "run_times": {"this_calculation": ["Our DFT code, PBEsol DFPT Γ-point phonons with their ground state (2 atoms, 432 k-points): 1 s on 4 vCPUs (Intel Xeon)."]}}